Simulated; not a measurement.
{"formula": "PbS", "space_group": "Fm-3m", "property": "Bader charges", "method": {"name": "r²SCAN+rVV10, with Bader's analysis of the density", "program": "our DFT code", "known_error": "In our tests on over 100 crystals, our DFT code's and VASP's mean charges of an element differed by 0.01 e in the median, and by about 0.3 e at most, in perchlorates, where our DFT code's match a calculation with all the electrons."}, "notes": ["A Bader charge is not an oxidation state: in a salt it's usually smaller, and in an alloy it also counts how the atoms share the space.", "Our own script averages the atoms' charges, and gives any maximum of the density on a bond between two like atoms of a non-metal or metalloid to those atoms.", "The values leave out spin–orbit coupling.", "The remaining notes are on the crystal's structure and ground state.", "The ground state's two gaps alone don't show whether spin–orbit coupling has inverted the bands.", "Without spin–orbit coupling, the gap in r²SCAN+rVV10 of a compound of Pb, Bi or Po can be far wider than the real one, as it is in PbTe and Bi₂Te₃.", "With spin–orbit coupling a gap in r²SCAN+rVV10 is usually too narrow, unless the bands are inverted, so it needn't be nearer the real one than the gap without."], "structure": {"cell": {"a": 5.941}, "sites": [["Pb", "4a", 0, 0, 0], ["S", "4b", 0.5, 0.5, 0.5]], "relaxed_in": "r²SCAN+rVV10", "starting_structure": "a calculated one from the Materials Project"}, "values": {"mean_charges_e": {"Pb": 1.05, "S": -1.05}, "mean_basin_volumes_Å3": {"Pb": 24.4, "S": 28.1}}, "ground_state": {"method": "r²SCAN+rVV10", "program": "our DFT code", "energy_above_hull_meV_per_atom": 0, "magnetic_order": "none"}, "notes_on_the_results": {"notes": ["The remaining notes are on the crystal's structure and ground state.", "The crystal's relaxation began in space group R3m with 2 atoms in the primitive cell, and ended within 0.03 Å of the higher symmetry of space group Fm-3m."]}, "run_times": {"this_property": ["Our DFT code, r²SCAN+rVV10 single point with Bader charges (2 atoms, 9×9×9 k-mesh): 6 s on 4 vCPUs (AMD EPYC)."]}}